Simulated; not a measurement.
{"formula": "AgAl7", "space_group": "R-3m", "property": "orbital make-up of the electronic states", "method": {"name": "r²SCAN, with Löwdin's projections of the states", "program": "our DFT code", "known_error": "In our tests on 61 crystals, our DFT code and VASP agreed within 0.05 eV on a centre and 1 point on a share nine times in ten, but another choice of orbitals often changes a share by 10 to 60% of itself, and typically moves a centre by 0.1 eV, or by 0.3 for an early metal's d and 0.7 for a metal's p."}, "notes": ["Our DFT code projects the states on free atoms' orbitals, made orthogonal by Löwdin's method, and our own script averages over energy, so counts and shares are approximate.", "A shell's centre is the mean energy of the middle 80% of its filled states, over all its element's atoms, and its marks are the means around their 10% and 90% points. Its count includes its share of the bonds, so a formally empty shell has one too.", "Energies are from the Fermi level, and states are counted down to −12 eV, or −17 for Al 3p. A shell may have gaps between its marks, so its centre is a mean and needn't be a level. Weight in a distant band can pull a mark far out, and the centre too.", "Densities of states are of both spins, and are converged to about 5%, except beside narrow peaks and in dips. Those at the Fermi level are averaged over about 0.1 eV, so beside a steep edge they take in its tail.", "The rest of the states lies in shells that aren't named, such as most elements' outer s, or in no orbital, as between the atoms. Most metals' empty p shells aren't projected on, so their neighbours' counts and shares take in part of that weight."], "structure": {"cell": {"a": 2.85, "c": 54.905}, "sites": [["Ag", "3a", 0, 0, 0], ["Al", "3b", 0, 0, 0.5], ["Al", "6c", 0, 0, 0.1249], ["Al", "6c", 0, 0, 0.2501], ["Al", "6c", 0, 0, 0.375]], "relaxed_in": "r²SCAN", "starting_structure": "a calculated one from the Alexandria database"}, "values": {"filled_shells": {"Ag 4d": {"electrons_per_atom": 9.8, "centre_eV": -5.79, "lower_mark_eV": -7.1, "upper_mark_eV": -4.3}, "Al 3p": {"electrons_per_atom": 2.1, "centre_eV": -4.44, "lower_mark_eV": -8.9, "upper_mark_eV": -0.8}}, "states_at_the_fermi_level_per_eV_per_atom": 0.33, "mean_states_per_eV_per_atom_in_ranges_from_the_fermi_level": {"−1.5 to 0 eV": 0.34, "−0.3 to 0 eV": 0.35, "0 to 0.3 eV": 0.33, "0 to 1.5 eV": 0.36}, "shares_at_the_fermi_level_percent": {"Al 3p": 64, "Ag 4d": 2, "the rest": 34}, "states_at_the_fermi_level_per_eV_per_atom_of_its_element": {"Ag 4d": 0.055, "Al 3p": 0.24}}, "ground_state": {"method": "r²SCAN", "program": "our DFT code", "energy_above_hull_meV_per_atom": 8, "magnetic_order": "none"}, "notes_on_the_results": {"notes": ["Within 1.5 eV of the Fermi level the density of states, per eV and atom and averaged over about 0.1 eV, is highest (0.43) at +0.75 eV. Within 1.5 eV of the Fermi level it is lowest (0.32) at +0.45 eV."]}, "run_times": {"this_property": ["Our DFT code, r²SCAN single point with density of states (8 atoms, 14×14×14 k-mesh, 26×26×26 k-mesh for the density of states): 33 s on 16 vCPUs (AMD EPYC)."]}}